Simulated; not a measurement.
{"formula": "Sc3Ir2In4", "space_group": "P-6", "property": "plasma frequency and Fermi velocity", "method": {"name": "r²SCAN", "program": "The DFT code and BoltzTraP2 26.3.1", "known_error": "In our tests on 28 metals, its plasma frequencies missed the measured ones by 13% in the median and were mostly too high, most of all in the magnets Fe and FeSn, at 1.7 and 2.6 times the measured."}, "notes": ["BoltzTraP2 interpolated the bands from 6954 irreducible k-points. The sums over the Fermi surface are at 300 K, without spin–orbit coupling. The plasma frequency is Drude's, unscreened. All electrons are taken to have one mean free path λ, which isn't calculated. Correlations that make electrons heavier are left out.", "These are the figures of the magnetic order that is given, and can change much with that order."], "caution": "The crystal's structure or ground state is in some doubt; see the notes after the results.", "structure": {"cell": {"a": 7.814, "c": 3.415}, "sites": [["Sc", "3j", 0.0407, 0.4059, 0], ["Ir", "1a", 0, 0, 0], ["Ir", "1d", "1/3", "2/3", 0.5], ["In", "1f", "2/3", "1/3", 0.5], ["In", "3k", 0.2744, 0.27, 0.5]], "relaxed_in": "r²SCAN", "starting_structure": "a calculated one, made by putting other elements into a structure from the Materials Project or the Crystallography Open Database and relaxing it with the learned potential PET-OMat"}, "values": {"plasma_frequency_eV": 2.87, "rms_fermi_velocity_1e5_m_per_s": 4.12, "resistivity_times_mean_free_path_1e-16_ohm_m2": 26.9, "lowest_plasma_frequency_eV": 1.74, "highest_plasma_frequency_eV": 4.32, "resistivity_times_mean_free_path_along_best_axis_1e-16_ohm_m2": 12.4, "resistivity_times_mean_free_path_along_worst_axis_1e-16_ohm_m2": 64.6, "spin_polarisation_of_current_percent": 15}, "ground_state": {"method": "r²SCAN", "program": "dft", "energy_above_hull_meV_per_atom": 0, "magnetic_order": "ferromagnetic", "kind_of_order_is_decided_in_this_method": false}, "notes_on_the_results": {"notes": ["The plasma frequency is 1.74 eV in the ab plane and 4.32 along c, with a root mean square of 2.87.", "The resistivity times λ is 64.6 × 10⁻¹⁶ Ω m² in the ab plane and 12.4 along c, with a harmonic mean of 26.9.", "The mean plasma frequency is 2.17 eV for the majority spin and 1.88 eV for the minority spin, which add in squares. In these sums the two spins have 0.20 and 0.17 states per eV and atom, with root-mean-square velocities of 4.22 and 4.00 × 10⁵ m/s. With one relaxation time, the current's spin polarisation is 15%, in favour of the majority spin.", "The remaining notes are on the crystal's structure and ground state.", "The magnetic order is undecided, since the lowest states are too close to rank with confidence. DFT often gives a metal weak moments that the real one lacks, so this one's may not be real."]}, "run_times": {"this_property": ["r²SCAN single point with band energies, 19 runs (9 atoms, 720 k-points, spin-polarised): from 24 s (bands at 64 k-points) to 90 s (bands at 993 k-points) on 16 vCPUs (AMD EPYC), summing to 19 min.", "BoltzTraP2, band interpolation and Boltzmann transport, 5 runs (9 atoms, 10 bands): from 6 s (140 irreducible k-points) to 63 s (2,646 irreducible k-points) on 4 vCPUs (AMD EPYC), summing to 1.7 min.", "BoltzTraP2, band interpolation and Boltzmann transport (9 atoms, 10 bands, 6,954 irreducible k-points): 3.8 min on 32 vCPUs (Intel Xeon).", "Together these used 7.1 vCPU-hours."]}}